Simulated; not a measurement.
{"formula": "Y2PtGeSi", "space_group": "C2/m", "property": "plasma frequency and Fermi velocity", "method": {"name": "r²SCAN", "program": "The DFT code and BoltzTraP2 26.3.1", "known_error": "In our tests on 28 metals, its plasma frequencies missed the measured ones by 13% in the median and were mostly too high, most of all in the magnets Fe and FeSn, at 1.7 and 2.6 times the measured."}, "notes": ["BoltzTraP2 interpolated the bands from 1990 irreducible k-points. The sums over the Fermi surface are at 300 K, without spin–orbit coupling. The plasma frequency is Drude's, unscreened. All electrons are taken to have one mean free path λ, which isn't calculated. Correlations that make electrons heavier are left out.", "These are the figures of the magnetic order that is given, and can change much with that order."], "caution": "The crystal's structure or ground state is in some doubt; see the notes after the results.", "structure": {"cell": {"a": 10.414, "b": 4.281, "c": 10.345, "beta": 118.06}, "sites": [["Y", "4i", 0.0125, 0, 0.3297], ["Y", "4i", 0.1894, 0, 0.1112], ["Pt", "4i", 0.264, 0, 0.6523], ["Ge", "4i", 0.4795, 0, 0.1155], ["Si", "4i", 0.3608, 0, 0.4424]], "relaxed_in": "r²SCAN", "starting_structure": "a calculated one from the Open Quantum Materials Database"}, "values": {"plasma_frequency_eV": 2.83, "rms_fermi_velocity_1e5_m_per_s": 3.33, "resistivity_times_mean_free_path_1e-16_ohm_m2": 23.9, "lowest_plasma_frequency_eV": 2.37, "highest_plasma_frequency_eV": 3.05, "resistivity_times_mean_free_path_along_best_axis_1e-16_ohm_m2": 19.5, "resistivity_times_mean_free_path_along_worst_axis_1e-16_ohm_m2": 32.3, "spin_polarisation_of_current_percent": 16}, "ground_state": {"method": "r²SCAN", "program": "dft", "energy_above_hull_meV_per_atom": 25, "magnetic_order": "ferromagnetic"}, "notes_on_the_results": {"notes": ["The plasma frequency is 3.05 eV along b, 3.01 at 11° from a and 2.37 at 11° from the normal to the ab plane, with a root mean square of 2.83.", "The resistivity times λ is 19.5 × 10⁻¹⁶ Ω m² at 16° from a, 23.0 along b and 32.3 at 16° from the normal to the ab plane, with a harmonic mean of 23.9.", "The mean plasma frequency is 2.15 eV for the majority spin and 1.84 eV for the minority spin, which add in squares. In these sums the two spins have 0.44 and 0.12 states per eV and atom, with root-mean-square velocities of 2.86 and 4.62 × 10⁵ m/s. With one relaxation time, the current's spin polarisation is 16%, in favour of the majority spin.", "The remaining notes are on the crystal's structure and ground state.", "DFT often gives a metal weak moments that the real one lacks, so this one's may not be real."]}, "run_times": {"this_property": ["r²SCAN single point with band energies, 9 runs (10 atoms, 480 k-points, spin-polarised): from 26 s (bands at 320 k-points) to 58 s (bands at 796 k-points) on 16 vCPUs (AMD EPYC), summing to 6.4 min.", "BoltzTraP2, band interpolation and Boltzmann transport, 4 runs (10 atoms, 11 bands): from 4 s (128 irreducible k-points) to 30 s (1,990 irreducible k-points) on 4 vCPUs (Intel Xeon), summing to 44 s.", "Together these used 1.8 vCPU-hours."]}}